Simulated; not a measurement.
{"material": "amorphous Ta₅₄Al₂₉Bi₉Ti₈ oxide", "family": "optical oxide films and glasses", "design": {"base": "Ta", "second": "Al", "second_percent": 29, "third": "Ti", "third_percent": 8, "fourth": "Bi", "fourth_percent": 9}, "nominal_atomic_percent": {"Al": 9.42, "Bi": 2.92, "O": 67.53, "Ta": 17.53, "Ti": 2.6}, "method": "One cell of this glass, which learned potentials quenched from the melt and DFT then relaxed. One cell's values scatter about the glass's. Springs kept the hot anions from pairing. So fast a quench leaves more disorder than a real glass has, and the composition may really crystallise or unmix. VASP then calculated the cells in r²SCAN+rVV10 at one k-point, without spin. A cell counts as relaxed if no force is over 0.15 eV/Å. A learned potential proposes how the ions follow a strain or a field, and directions in which it slides are pinned. That can leave one cell's modulus a fifth too high. The moduli are Voigt's averages, an upper bound. Neighbours are counted within 1.32 times the cation's usual distance to its three nearest anions, and their means are over the cations. The mean bond length averages each kind of bond's median. The formation energy is from the elements' crystals and molecules, whose runs had their own cutoff and k-meshes, with no correction. The electrons' responses are plain r²SCAN's. The spectrum is of independent electrons on a finer mesh, with the empty bands raised by HSE06's shift. Tauc's line is fitted where α is 30,000 to 200,000 per cm, and no gap is given where it ends well below the cells' lowest transitions. The index is at 633 nm, from ε∞ in a finite field, with that spectrum's dispersion.", "check_against_measurements": {"summary": "Against measurements on dense films and bulk glasses of oxides and oxynitrides, this method's mean error, and its root-mean-square error in a change, were: density 1% low and 5% (45 cases); Young's modulus 18% low and 21% (29 cases); index 1% high and 3% (34 cases); dielectric constant κ 3% low and 37% (76 cases); Tauc gap 13% low and 23% (31 cases, and 1 with no value). Over amorphous materials of all sorts, they were 1% high and 2% for 50 bond lengths, and 1% high and 13% for 53 coordination numbers. No formation energy or thermal conductivity was compared.", "properties": {"density": {"bar": "met", "least_change_taken_as_resolved": "12%"}, "Young's modulus": {"bar": "missed, with an error in a change of 21% (23% among films), against a bar of 11% and 64% for predicting no change", "least_change_taken_as_resolved": "26%"}, "refractive index": {"bar": "missed, with an error in a change of 4.1% among films, against a bar of 3.5% and 19% for predicting no change", "least_change_taken_as_resolved": "7%"}, "dielectric constant κ": {"bar": "missed, with an error in a change of 37% (45% among films), against a bar of 15% and 90% for predicting no change", "least_change_taken_as_resolved": "57%"}, "Tauc gap": {"bar": "missed, with an error in a change of 23%, against a bar of 9% and 39% for predicting no change", "least_change_taken_as_resolved": "26%"}, "mean bond length": {"bar": "missed, with an error in a change of 2.7% among films, against a bar of 2% and 22% for predicting no change", "least_change_taken_as_resolved": "4%"}, "mean coordination number": {"bar": "missed, with an error in a change of 13% (15% among films), against a bar of 10% and 69% for predicting no change", "least_change_taken_as_resolved": "17%"}}}, "atoms_in_the_cell": {"Al": 10, "Bi": 3, "O": 66, "Ta": 17, "Ti": 2}, "density_g_per_cm3": 6.249, "youngs_modulus_gpa": 80.632, "mean_coordination": 5.125, "mean_bond_length_angstrom": 1.932, "formation_energy_ev_per_atom": -2.946, "static_dielectric_constant": 11.939, "refractive_index": 1.957, "tauc_gap_ev": 4.586, "bulk_modulus_gpa": 67.834, "shear_modulus_gpa": 30.967, "electronic_dielectric_constant": 3.693, "hse06_gap_between_levels_at_gamma_ev": 4.664, "failures": [], "structure_from_the_learned_potential": {"cubic_cell_side_angstrom": 11.131, "positions_angstrom": {"Al": [[9.797, 6.583, 7.421], [0.664, 0.276, 7.342], [11.107, 5.368, 4.446], [2.36, 6.701, 5.886], [10.09, 8.871, 2.704], [4.122, 4.316, 4.351], [1.875, 7.475, 3.016], [8.598, 5.908, 10.259], [4.844, 1.502, 4.997], [7.215, 7.611, 7.623]], "Bi": [[10.445, 3.521, 6.842], [7.511, 10.672, 9.312], [9.612, 3.17, 1.668]], "O": [[4.661, 9.84, 2.871], [0.21, 7.723, 2.165], [1.4, 3.552, 9.03], [3.26, 3.026, 0.269], [3.152, 5.863, 9.452], [5.891, 2.813, 0.251], [10.524, 5.328, 8.576], [7.297, 6.733, 0.07], [5.034, 0.797, 1.178], [9.779, 7.287, 11.009], [2.772, 10.202, 0.82], [7.592, 3.689, 2.231], [7.735, 4.375, 9.771], [1.117, 1.493, 6.165], [9.532, 5.03, 0.471], [3.513, 2.738, 4.878], [10.62, 5.245, 2.756], [0.611, 3.793, 5.038], [5.885, 1.616, 3.614], [3.28, 8.465, 9.473], [4.528, 10.723, 10.156], [8.4, 6.7, 8.618], [0.882, 9.696, 10.324], [9.302, 9.746, 9.77], [5.836, 4.473, 4.684], [2.734, 8.421, 5.939], [7.773, 10.981, 5.476], [10.854, 7.914, 8.077], [4.059, 4.56, 2.643], [10.098, 2.535, 10.736], [8.091, 1.154, 1.567], [8.595, 8.186, 2.192], [8.212, 1.105, 7.993], [1.237, 6.6, 4.494], [2.038, 10.464, 7.9], [1.501, 0.823, 3.516], [5.78, 7.493, 8.74], [7.47, 9.416, 7.636], [8.021, 3.752, 6.854], [5.993, 2.205, 6.184], [6.653, 9.625, 0.85], [9.838, 9.255, 4.38], [1.681, 3.284, 2.833], [6.545, 6.443, 6.338], [0.129, 1.122, 8.799], [5.326, 8.559, 5.138], [1.644, 5.932, 7.271], [9.356, 2.179, 5.415], [2.024, 9.337, 3.299], [5.391, 4.488, 8.012], [2.545, 1.074, 9.913], [10.105, 5.518, 5.94], [6.234, 6.917, 2.973], [3.657, 7.485, 3.575], [0.881, 6.846, 10.384], [4.775, 7.997, 0.559], [5.178, 5.352, 10.739], [1.986, 6.137, 1.762], [1.021, 1.24, 0.815], [3.963, 0.008, 5.219], [8.766, 7.764, 6.412], [5.152, 2.22, 9.151], [10.731, 10.295, 1.93], [3.774, 5.711, 5.392], [10.396, 10.454, 6.847], [0.938, 4.442, 0.302]], "Ta": [[9.031, 9.596, 5.991], [6.966, 7.815, 1.477], [4.287, 1.574, 10.643], [4.755, 9.974, 1.08], [5.979, 3.985, 9.819], [4.52, 7.068, 9.987], [3.62, 9.394, 4.602], [1.31, 10.917, 1.981], [11.102, 6.094, 0.989], [7.823, 1.572, 6.258], [6.417, 4.578, 6.466], [1.321, 5.452, 9.039], [0.68, 2.173, 10.208], [2.592, 10.188, 9.625], [6.632, 2.111, 1.965], [2.54, 4.238, 1.579], [10.668, 8.484, 9.804]], "Ti": [[1.654, 2.276, 4.639], [5.197, 6.921, 4.467]]}}, "structure_relaxed_by_dft": {"cubic_cell_side_angstrom": 11.084, "positions_angstrom": {"Al": [[9.723, 6.596, 7.405], [0.646, 0.255, 7.285], [11.038, 5.374, 4.461], [2.333, 6.643, 5.923], [9.997, 8.866, 2.681], [4.072, 4.286, 4.302], [1.872, 7.454, 3.043], [8.725, 5.796, 10.077], [4.811, 1.493, 5.005], [7.13, 7.593, 7.541]], "Bi": [[10.45, 3.486, 6.842], [7.418, 10.631, 9.312], [9.603, 3.171, 1.717]], "O": [[4.71, 9.753, 2.859], [0.187, 7.711, 2.218], [1.31, 3.531, 8.94], [3.221, 3.011, 0.209], [3.116, 5.769, 9.478], [5.865, 2.815, 0.279], [10.353, 5.401, 8.773], [7.377, 6.615, 0.005], [5.02, 0.783, 1.177], [9.755, 7.276, 10.967], [2.802, 10.118, 0.795], [7.583, 3.698, 2.296], [7.784, 4.278, 9.683], [1.101, 1.5, 6.136], [9.53, 5.001, 0.488], [3.475, 2.704, 4.825], [10.558, 5.221, 2.774], [0.607, 3.799, 5.027], [5.845, 1.635, 3.626], [3.234, 8.387, 9.457], [4.536, 10.664, 10.091], [8.294, 6.681, 8.529], [0.874, 9.731, 10.306], [9.243, 9.73, 9.749], [5.786, 4.538, 4.6], [2.772, 8.349, 5.946], [7.656, 11.005, 5.465], [10.787, 7.924, 8.039], [4.052, 4.515, 2.587], [10.098, 2.528, 10.731], [8.064, 1.157, 1.586], [8.542, 8.141, 2.135], [8.127, 1.155, 7.995], [1.219, 6.597, 4.519], [2.008, 10.379, 7.832], [1.523, 0.797, 3.499], [5.711, 7.476, 8.67], [7.385, 9.401, 7.589], [7.975, 3.767, 6.773], [5.924, 2.292, 6.168], [6.657, 9.542, 0.709], [9.71, 9.295, 4.33], [1.644, 3.277, 2.781], [6.476, 6.405, 6.283], [0.105, 1.091, 8.739], [5.371, 8.467, 5.106], [1.555, 5.916, 7.313], [9.383, 2.148, 5.451], [2.061, 9.29, 3.289], [5.36, 4.506, 8.017], [2.564, 1.062, 9.814], [10.076, 5.518, 5.978], [6.227, 6.832, 2.905], [3.661, 7.413, 3.572], [0.918, 6.918, 10.396], [4.79, 7.912, 0.565], [5.201, 5.325, 10.72], [1.961, 6.124, 1.797], [1.083, 1.221, 0.808], [3.999, 11.058, 5.24], [8.693, 7.751, 6.348], [5.237, 2.178, 9.114], [10.689, 10.255, 1.888], [3.71, 5.629, 5.395], [10.311, 10.427, 6.804], [0.982, 4.526, 0.206]], "Ta": [[8.916, 9.598, 5.961], [6.942, 7.702, 1.371], [4.299, 1.561, 10.586], [4.777, 9.911, 1.063], [6.014, 3.961, 9.774], [4.497, 6.999, 9.942], [3.675, 9.309, 4.61], [1.335, 10.833, 1.961], [11.041, 6.122, 1.009], [7.781, 1.631, 6.261], [6.331, 4.533, 6.42], [1.269, 5.442, 9.105], [0.695, 2.126, 10.145], [2.589, 10.132, 9.561], [6.612, 2.13, 1.985], [2.528, 4.235, 1.532], [10.631, 8.492, 9.774]], "Ti": [[1.624, 2.266, 4.59], [5.221, 6.813, 4.407]]}}, "run_times": ["melt and quench on the learned potential PET-MAD-S 1.6 (with VASP's single points, to correct its pressure), 6 runs (98 to 102 atoms): 7,215 to 7,992 s each on 4 vCPUs (AMD EPYC).", "r²SCAN+rVV10 relaxation in VASP, 6 runs (98 to 102 atoms): 870 to 3,631 s each on 16 vCPUs (AMD EPYC).", "r²SCAN response to a field in VASP, 4 runs (98 to 102 atoms): 1,908 to 2,592 s each on 16 vCPUs (AMD EPYC).", "r²SCAN response to a field in VASP (again, by damped steps, as the Born charges had missed their sum rule) (102 atoms): 2,364 s on 16 vCPUs (AMD EPYC).", "r²SCAN+rVV10 force constants in VASP, 4 runs (98 to 102 atoms): 635 to 1,061 s each on 16 vCPUs (AMD EPYC, Intel Xeon).", "r²SCAN+rVV10 elastic constants in VASP, with no result: 955 s on 16 vCPUs (Intel Xeon).", "HSE06 levels in VASP, 4 runs (98 to 102 atoms): 212 to 256 s each on 16 vCPUs (AMD EPYC, Intel Xeon).", "r²SCAN optical spectrum in VASP, 4 runs (98 to 102 atoms): 426 to 826 s each on 16 vCPUs (AMD EPYC, Intel Xeon).", "r²SCAN+rVV10 elastic constants in VASP, 5 runs (98 to 102 atoms): 1,066 to 1,415 s each on 16 vCPUs (AMD EPYC)."]}